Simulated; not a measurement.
{"formula": "GdNHBr", "space_group": "P6_3mc", "property": "effective masses", "method": {"name": "r²SCAN+rVV10 without spin–orbit coupling or phonons, as the bare bands' conductivity masses, averaged over each edge's carriers at 300 K", "program": "The DFT code and BoltzTraP2 26.3.1"}, "notes": ["A carrier's mass is the harmonic mean over directions.", "The distance to the next band is the least at one k-point, among the states within 0.1 eV of the edge.", "The masses are averaged over magnetic domains.", "Spin–orbit coupling on its heavy atoms can change the masses markedly.", "The moments are held in their order, which a real crystal may have lost at 300 K. Another order, even of nearly the same energy, can halve or double a heavy mass.", "Values are capped at 50 mₑ. A heavier mass is only rough, and the interpolation's noise can make it far too light.", "The magnetic cell is 4 times as large as the crystal's primitive cell. That folds the bands, so the next band can be the same one, brought from another wavevector.", "The remaining notes are on the crystal's structure and ground state.", "The gap in r²SCAN+rVV10 is typically 20 to 30% too narrow, by our tests.", "r²SCAN+rVV10 can choose the wrong magnetic order, or give one to a crystal that really has none."], "caution": "Some of these results are doubtful; see the notes after them.", "values": {"electron_mass_mₑ": 29, "electron_masses_by_direction_mₑ": {"in the ab plane": 22, "along c": "over 50"}, "electron_density_of_states_mass_mₑ": 23, "effective_density_of_conduction_states_at_300_K_per_cm3": 2.7e+21, "distance_to_the_next_conduction_band_of_its_spin_eV": 0.0, "hole_mass_mₑ": 2.0, "hole_masses_by_direction_mₑ": {"in the ab plane": 1.6, "along c": 4.0}, "hole_density_of_states_mass_mₑ": 2.1, "effective_density_of_valence_states_at_300_K_per_cm3": 7.5e+19, "distance_to_the_next_valence_band_of_its_spin_eV": 0.0}, "structure": {"cell": {"a": 3.877, "c": 10.739}, "sites": [["Gd", "2b", "1/3", "2/3", 0], ["N", "2a", 0, 0, 0.0547], ["H", "2a", 0, 0, 0.1503], ["Br", "2b", "1/3", "2/3", 0.3064]], "relaxed_in": "r²SCAN+rVV10", "starting_structure": "a calculated one, made by putting other elements into a structure from the Materials Project or the Crystallography Open Database and relaxing it with the learned potential PET-OMat"}, "ground_state": {"method": "r²SCAN+rVV10", "program": "dft", "energy_above_hull_meV_per_atom": 0, "magnetic_order": "antiferromagnetic"}, "notes_on_the_results": {"notes": ["Electrons: 21.9 mₑ in the ab plane and 82 along c, with a harmonic mean of 29.0. Their density-of-states mass, with all bands and valleys, is 22.5 mₑ. Two bands of one spin meet at the edge, to within 5 meV.", "The conduction bottom is probably gadolinium's empty 4f level, as it chiefly was in 161 of the 162 similar crystals with such heavy electrons whose edges we analysed. The electrons' masses then depend strongly on where that level falls, and in one repeat a second code's was nearly three times as heavy.", "The remaining notes are on the crystal's structure and ground state.", "The crystal's strongest bonds, judged by their lengths, formed layers before its relaxation, and now form a three-dimensional network."], "on_the_method": {"known_error": "We have no test on magnets or on bands as narrow as its electrons', whose masses depend strongly on the functional, and whose real carriers often hop as small polarons."}}, "run_times": {"this_property": ["r²SCAN+rVV10 single point with band energies, 7 runs (32 atoms, 144 k-points, spin-polarised): from 49 s (bands at 26 k-points) to 3.0 min (bands at 160 k-points) on 16 vCPUs (AMD EPYC), summing to 15 min.", "BoltzTraP2, band interpolation and Boltzmann transport (32 atoms, 72 bands, 246 irreducible k-points): 11 s on 4 vCPUs (AMD EPYC).", "Together these used 4.0 vCPU-hours."]}}